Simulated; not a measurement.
{"formula": "YAsTe", "space_group": "Pnma", "property": "Bader charges", "method": {"name": "r²SCAN+rVV10, with Bader's analysis of the density", "program": "our DFT code", "known_error": "In our tests on over 100 crystals, our DFT code's and VASP's mean charges of an element differed by 0.01 e in the median, and by about 0.3 e at most, in perchlorates, where our DFT code's match a calculation with all the electrons."}, "notes": ["A Bader charge is not an oxidation state: in a salt it's usually smaller, and in an alloy it also counts how the atoms share the space.", "Our own script averages the atoms' charges, and gives any maximum of the density on a bond between two like atoms of a non-metal or metalloid to those atoms.", "The values leave out spin–orbit coupling."], "caution": "The crystal's structure or ground state is in some doubt; see the notes after the results.", "structure": {"cell": {"a": 7.527, "b": 4.043, "c": 9.901}, "sites": [["Y", "4c", 0.2308, 0.25, 0.1587], ["As", "4c", 0.096, 0.25, 0.4607], ["Te", "4c", 0.085, 0.25, 0.8516]], "relaxed_in": "r²SCAN+rVV10", "starting_structure": "a calculated one, made by putting other elements into a structure from the Materials Project or the Crystallography Open Database and relaxing it with the learned potential PET-OMat"}, "values": {"mean_charges_e": {"Y": 1.79, "As": -0.66, "Te": -1.12}, "mean_basin_volumes_Å3": {"Y": 15.5, "As": 24.8, "Te": 35.0}}, "ground_state": {"method": "r²SCAN+rVV10", "program": "our DFT code", "energy_above_hull_meV_per_atom": 0, "magnetic_order": "none"}, "repeats": [{"of": "Bader's analysis", "report": ["The program critic2 divided VASP's r²SCAN+rVV10 density of our DFT code's structure among the atoms by Bader's method.", "Bader charges, in e, as each element's mean: Y +1.78, As −0.66 and Te −1.12."]}], "notes_on_the_results": {"notes": ["The remaining notes are on the crystal's structure and ground state.", "In r²SCAN+rVV10, a gap as narrow as this crystal's is often half the real one, or less."]}, "run_times": {"this_property": ["Our DFT code, r²SCAN+rVV10 single point with Bader charges (12 atoms, 126 k-points): 31 s on 4 vCPUs (AMD EPYC)."]}}